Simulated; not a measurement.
{"formula": "Mg2Be3(PO4)3(OH)·6H2O", "space_group": "P6_3", "property": "effective masses", "method": {"name": "r²SCAN without spin–orbit coupling or phonons, as the bare bands' conductivity masses, averaged over each edge's carriers at 300 K", "program": "The DFT code and BoltzTraP2 26.3.1", "known_error": "We have no test on bands as narrow as its holes', whose masses depend strongly on the functional, and whose real carriers often hop as small polarons, while in our tests the electrons' masses of 12 semiconductors were 8% off HSE06's."}, "notes": ["A carrier's mass is the harmonic mean over directions.", "The distance to the next band is the least at one k-point, among the states within 0.1 eV of the edge.", "A density-of-states mass gives the effective density of states at 300 K, and can lie under the conductivity mass where a band isn't parabolic.", "The remaining notes are on the crystal's structure and ground state.", "The gap in r²SCAN is typically 20 to 30% too narrow, by our tests."], "values": {"electron_mass_mₑ": 0.52, "electron_masses_by_direction_mₑ": {"in the ab plane": 0.52, "along c": 0.51}, "electron_density_of_states_mass_mₑ": 0.51, "effective_density_of_conduction_states_at_300_K_per_cm3": 9.2e+18, "conduction_bottom_at": "Γ", "distance_to_the_next_conduction_band_eV": 1.88, "hole_mass_mₑ": 26, "hole_masses_by_direction_mₑ": {"in the ab plane": 25, "along c": 30}, "hole_density_of_states_mass_mₑ": 12, "effective_density_of_valence_states_at_300_K_per_cm3": 9.9e+20, "valence_top_at": "Γ", "distance_to_the_next_valence_band_eV": 0.0}, "structure": {"cell": {"a": 9.918, "c": 8.091}, "sites": [["Mg", "2b", "1/3", "2/3", 0.0008], ["Mg", "2b", "1/3", "2/3", 0.3543], ["Be", "6c", 0.0783, 0.1949, 0.8261], ["H", "2a", 0, 0, 0.5], ["H", "6c", 0.0708, 0.4647, 0.8861], ["H", "6c", 0.0789, 0.6233, 0.8307], ["H", "6c", 0.1182, 0.3973, 0.5125], ["H", "6c", 0.1603, 0.5366, 0.6291], ["P", "6c", 0.1255, 0.3146, 0.1494], ["O", "2a", 0, 0, 0.3802], ["O", "6c", 0.0044, 0.7395, 0.7815], ["O", "6c", 0.0115, 0.7997, 0.1653], ["O", "6c", 0.0559, 0.2896, 0.9741], ["O", "6c", 0.1401, 0.5703, 0.8447], ["O", "6c", 0.1642, 0.5097, 0.5135], ["O", "6c", 0.242, 0.4873, 0.1741]], "relaxed_in": "r²SCAN", "starting_structure": "a calculated one from the Materials Project"}, "ground_state": {"method": "r²SCAN", "program": "dft", "energy_above_hull_meV_per_atom": 0, "magnetic_order": "none"}, "run_times": {"this_property": ["r²SCAN single point with band energies, 5 runs (80 atoms, 3×3×3 k-mesh): from 20 s (bands at 15 k-points) to 6.4 min (bands at 320 k-points) on 16 vCPUs (AMD EPYC), summing to 12 min.", "BoltzTraP2, band interpolation and Boltzmann transport (80 atoms, 13 bands, 113 irreducible k-points): 3 s on 4 vCPUs (AMD EPYC).", "Together these used 3.3 vCPU-hours."]}}